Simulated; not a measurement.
{"formula": "CaAu6Sn", "space_group": "P-1", "property": "Bader charges", "method": {"name": "r²SCAN, with Bader's analysis of the density", "program": "our DFT code", "known_error": "In our tests on over 100 crystals, our DFT code's and VASP's mean charges of an element differed by 0.01 e in the median, and by about 0.3 e at most, in perchlorates, where our DFT code's match a calculation with all the electrons."}, "notes": ["A Bader charge is not an oxidation state: in a salt it's usually smaller, and in an alloy it also counts how the atoms share the space.", "Our own script averages the atoms' charges, and gives any maximum of the density on a bond between two like atoms of a non-metal or metalloid to those atoms.", "Electrons between the atoms, as in an electride, count as an atom's unless the density has a maximum there.", "The values leave out spin–orbit coupling."], "values": {"mean_charges_e": {"Ca": 1.47, "Au": -0.39, "Sn": 0.87}, "mean_basin_volumes_Å3": {"Ca": 12.8, "Au": 22.0, "Sn": 18.5}}, "structure": {"cell": {"a": 5.48, "b": 5.402, "c": 5.965, "alpha": 79.77, "beta": 70.06, "gamma": 88.36}, "sites": [["Ca", "1a", 0, 0, 0], ["Au", "2i", 0.0169, 0.4382, 0.2493], ["Au", "2i", 0.2719, 1.0147, 0.4418], ["Au", "2i", 0.4895, 0.7387, 0.0427], ["Sn", "1h", 0.5, 0.5, 0.5]], "relaxed_in": "r²SCAN", "starting_structure": "a calculated one from the Alexandria database"}, "ground_state": {"method": "r²SCAN", "program": "our DFT code", "energy_above_hull_meV_per_atom": 59, "magnetic_order": "none"}, "run_times": {"this_property": ["Our DFT code, r²SCAN single point with Bader charges (8 atoms, 567 k-points): 26 s on 16 vCPUs (AMD EPYC)."]}}